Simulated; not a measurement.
{"formula": "Mg2Ga5", "space_group": "C2/m", "property": "relaxed structure and formation energy", "method": {"name": "r²SCAN", "program": "dft", "known_error": "On alloys and other crystals with few anions or none in our tests, it missed measured formation enthalpies by 0.05 eV per atom and volumes by 1.5% on average. Its competing phases and elements may have used any of our builds. Put on one zero, their energies agreed within 0.13 meV per atom in nine of ten, but about one magnetic run in fifty ended in another state."}, "notes": ["DFT took every step of the relaxation. No distortion of lower symmetry was looked for, except any that an order of spins or orbitals brings, so the crystal may be unstable against one.", "The hull is built from a list of measured and predicted phases of these elements, in the same method. Most of those were relaxed by a learned potential and then loosely by DFT, which in a few left the potential's cell as it was.", "The states at the Fermi level are averaged over about 0.1 eV.", "A label such as Ga1 counts that element's sites, in the structure's order.", "The formation energy is relative to hcp Mg and α-Ga."], "caution": "Some of these results are doubtful; see the notes after them.", "structure": {"cell": {"a": 9.497, "b": 4.051, "c": 6.614, "beta": 96.43}, "sites": [["Mg", "4i", 0.4253, 0, 0.2777], ["Ga", "2a", 0, 0, 0], ["Ga", "4i", 0.1437, 0, 0.4242], ["Ga", "4i", 0.2882, 0, 0.8504]], "relaxed_in": "r²SCAN", "before_relaxation": {"source": "a calculated one from the Alexandria database", "space_group": "C2/m", "cell": {"a": 9.59, "b": 4.191, "c": 6.654, "beta": 97.82}, "sites": [["Mg", "4i", 0.425, 0, 0.2787], ["Ga", "2a", 0, 0, 0], ["Ga", "4i", 0.1415, 0, 0.4238], ["Ga", "4i", 0.2861, 0, 0.851]]}}, "values": {"formation_energy_eV_per_atom": -0.034, "energy_above_hull_meV_per_atom": 103, "cohesive_energy_eV_per_atom": 2.55, "band_gap_eV": 0.0, "states_at_fermi_level_per_eV_per_atom": 0.32, "unenhanced_sommerfeld_coefficient_mJ_per_K2_per_mol_of_atoms": 0.76, "density_g_per_cm3": 5.22, "volume_Å3_per_atom": 18.06, "magnetic_order": "none", "dimensions_of_bonding": 3, "is_polar": false, "nearest_neighbours_Å": {"Ga–Ga": 2.84, "Mg–Ga": 2.88}, "neighbours": {"Mg": "11 Ga at 2.88 to 2.98 Å and 1 Mg at 3.12 Å [cuboctahedron]", "Ga1": "4 Mg at 2.88 Å and 8 Ga (4 at 2.95, 2 at 2.98 and 2 at 3.01 Å) [cuboctahedron]", "Ga2": "7 Ga at 2.84 to 3.01 Å and 5 Mg (1 at 2.94, 2 at 2.95 and 2 at 2.98 Å) [cuboctahedron]", "Ga3": "8 Ga at 2.84 to 3.01 Å and 4 Mg (2 at 2.92, 1 at 2.94 and 1 at 2.98 Å) [cuboctahedron]"}, "lowest_mixture_of_other_formulas": [{"formula": "MgGa2", "space_group": "P6_3/mmc", "share_of_atoms": 0.857, "formation_energy_eV_per_atom": -0.149, "structure_is_from": "the Materials Project"}, {"formula": "Ga", "share_of_atoms": 0.143}], "energy_above_that_mixture_meV_per_atom": 94, "lower_form_from_a_second_start": {"space_group": "C2/m", "cell": {"a": 9.703, "b": 4.041, "c": 6.583, "beta": 86.34}, "sites": [["Mg", "4i", 0.3831, 0, 0.3125], ["Ga", "2a", 0, 0, 0], ["Ga", "4i", 0.0973, 0, 0.3638], ["Ga", "4i", 0.3082, 0, 0.8666]]}}, "measured": ["Measured on Mg2Ga5 (I4/mmm): formation enthalpy -69.3 kJ/mol (referred to solid Mg and solid Ga).", "Measured on Mg2Ga5 (I4/mmm): formation enthalpy -69.3 kJ/mol, or -0.1026 eV/atom (referred to solid Mg and solid Ga)."], "notes_on_the_results": {"notes": ["Started from a learned potential's guess instead, DFT relaxes the crystal into another form, with space group C2/m and 18.40 Å³ per atom, which is 22 meV per atom lower.", "Neighbours in that form: Mg has 11 Ga at 2.77 to 3.15 Å. Ga1 has 8 Ga (2 at 2.63, 4 at 2.92 and 2 at 3.06 Å) and 4 Mg at 3.05 Å [cuboctahedron]. Ga2 has 4 Ga (1 at 2.52, 1 at 2.63 and 2 at 2.65 Å) and 5 Mg (1 at 2.77, 2 at 2.93 and 2 at 2.95 Å). Ga3 has 7 Ga at 2.65 to 3.06 Å and 4 Mg (2 at 3.03, 1 at 3.07 and 1 at 3.15 Å). The shortest Mg–Mg distance is 3.46 Å.", "The other values and the later notes are of the crystal, and not of that form.", "The crystal lies 103 meV per atom above another structure of this formula, one from the Materials Project in space group I4/mmm. That structure has a formation energy of −0.137 eV per atom and 18.6 Å³ per atom, and is listed with 14 atoms in its primitive cell. On its own mesh of k-points, that structure's gap is zero in r²SCAN. The Materials Project or the COD lists a sample in that space group.", "No moments survive from a start with parallel spins."]}, "run_times": {"relaxation_and_ground_state": ["The learned potential PET-MAD, first guess at the structure, which DFT may not use (7 atoms): 13 s on 4 vCPUs (Intel Xeon).", "r²SCAN single point, 6 runs (7 atoms): from 7 s (288 k-points, light settings) to 12 s (288 k-points, spin-polarised, light settings) on 4 vCPUs, summing to 60 s.", "r²SCAN single point, 2 runs (7 atoms): 7 s (768 k-points) and 8 s (750 k-points) on 16 vCPUs (AMD EPYC).", "r²SCAN relaxation, 4 runs (7 atoms): from 10 s (288 k-points, 8 steps) to 17 s (750 k-points, 9 steps) on 16 vCPUs, summing to 57 s.", "r²SCAN relaxation (7 atoms, 108 k-points, 7 steps): 16 s on 4 vCPUs (Intel Xeon).", "r²SCAN single point with band energies (7 atoms, 360 k-points, bands at 465 k-points): 7 s on 16 vCPUs (AMD EPYC).", "Together these used 27 vCPU-minutes."]}}